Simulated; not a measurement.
{"material": "amorphous Lu₄₈Zr₄₅Ta₇ oxide", "nominal_atomic_percent": {"Lu": 17.17, "O": 64.22, "Ta": 2.5, "Zr": 16.1}, "how_its_cells_were_made": "The learned potential PET-MAD-S 1.6 cooled 6 melts of about 102 atoms (starting temperature 3700 to 4300 K) at 82 to 95 K/ps, with its pressure corrected to DFT's, to 45% of their starting temperature, and then to 300 K in a few ps. VASP, in r²SCAN+rVV10 without spin, then relaxed each glass's atoms and volume at 0 K. Springs kept the hot anions from pairing. So fast a quench leaves more disorder than a real glass has, and the composition may really crystallise or unmix.", "cells": 6, "density": {"method": "The volume that VASP's r²SCAN+rVV10 gave after the learned potential's quench.", "known_error": "It was 4% from the measured density (root mean square) in 45 oxide glasses and dense films.", "g_per_cm3": 7.38}, "thermal_conductivity": {"method": "Calculated by the harmonic theory of Allen and Feldman, in r²SCAN+rVV10 without spin, by our plane-wave PAW DFT code. That relaxed each cell's atoms again at its volume, to 0.003 eV/Å, and found its force constants by perturbation theory, at 500 eV and Γ. They were interpolated to 4×4×4 wavevectors, with the long-ranged forces of the Born charges. A mode's diffusivity sums its couplings to the others by the heat flux, and we gave that sum's delta function a Gaussian's standard deviation of 1 to 1.1 meV, which is four spacings of the lower half of the modes. The modes have Bose–Einstein statistics, and the structure is frozen at every temperature. Anharmonicity, the long free paths of sound waves, any electrons' heat and a film's interfaces are left out.", "known_error": "It usually reads low, and it failed its check on films. For about 55 bulk oxide glasses at room temperature, it gave a median 0.8 of the measured value, and 0.65 to 1.1 for eight in ten. About a quarter of those were measured as diffusivities, which we multiplied by our own heat capacities. For 19 oxide and nitride films the median was 0.8 too, but that range was 0.5 to 1.6, and it predicted the changes between one laboratory's films no better than assuming none. In–Zn and In–Ga–Zn oxides read 0.45 to 0.75, and no oxide of Hf or Zr could be checked. Other temperatures are nearly unchecked, and the cold values can be much lower still, as Si₃N₄'s was at 100 K.", "numerical_tests": "In tests on three to fourteen oxide cells each, other k-points, a higher cutoff or HSE06 moved the value at 300 K by under 2%. Twice the atoms moved Al₂O₃'s by 2%, and SiO₂'s by −1 ± 8%. VASP's force constants, with our own sum, agreed within 3% in two cells.", "cautions": ["Some of these results are doubtful; see the notes after them."], "at_300_k_w_per_m_k": 0.78, "its_standard_error_over_the_cells": 0.008, "by_cell_at_300_k_w_per_m_k": {"1": 0.805, "2": 0.769, "3": 0.772, "4": 0.794, "5": 0.751, "6": 0.789}, "thermal_diffusivity_at_300_k_mm2_per_s": 0.324, "by_temperature_w_per_m_k": {"100 K": 0.39, "150 K": 0.538, "200 K": 0.648, "250 K": 0.726, "300 K": 0.78, "400 K": 0.847, "500 K": 0.883, "600 K": 0.905}, "notes_on_the_results": {"cautions": ["In cell 4, the Bragg reflections are near or over our limit for a glass, so there may be some crystalline order."]}}, "minimum_thermal_conductivity": {"method": "Cahill and Pohl's formula, for comparison, with the speeds of sound from Voigt's averages of VASP's r²SCAN+rVV10 elastic constants. For those a learned potential proposed how the ions follow a strain.", "known_error": "For about 75 oxides and nitrides, the value at 300 K was a median 1.0 times the measured one, and 0.7 to 1.6 for eight in ten. Such cells' Young's moduli average about a fifth under the measured ones, so the speeds are probably a tenth low.", "longitudinal_and_transverse_speeds_km_per_s": [4.85, 2.55], "at_300_k_w_per_m_k": 0.89, "at_high_temperature_w_per_m_k": 0.98}, "thermodynamics": {"method": "Our harmonic sums over the same r²SCAN+rVV10 modes of our DFT code, at constant volume.", "known_error": "They weren't checked against measurements. They leave out anharmonicity, expansion, the glass transition and the configurational entropy.", "heat_capacity_j_per_g_k": {"100 K": 0.141, "150 K": 0.209, "200 K": 0.261, "250 K": 0.299, "300 K": 0.326, "400 K": 0.36, "500 K": 0.379, "600 K": 0.39}, "vibrational_entropy_at_300_k_j_per_k_and_mole_of_atoms": 21.3, "zero_point_energy_mev_per_atom": 63.6}, "vibrations": {"method": "Our sums over the same harmonic r²SCAN+rVV10 modes and Allen–Feldman diffusivities of our DFT code, with the cells pooled. A participation ratio is 1 where all atoms share a mode's energy equally.", "known_error": "They weren't checked against measurements. In four cells of various glasses, VASP's wavenumbers agreed within about 5 cm⁻¹ (root mean square). So small a cell describes the lowest band poorly, and overstates a localised mode's participation ratio.", "columns": ["per cent of the modes", "their mean diffusivity in mm²/s", "per cent of the conductivity at 300 K", "their mean participation ratio at Γ", "per cent of the infrared intensity at Γ, by the Born charges of every cell"], "by_wavenumber_per_cm": {"0 to 50": [2.1, 0.756, 6.1, 0.17, 0.1], "50 to 100": [8.9, 0.446, 15.5, 0.22, 0.9], "100 to 150": [10.5, 0.37, 15.0, 0.27, 1.6], "150 to 200": [8.8, 0.322, 10.6, 0.35, 3.7], "200 to 250": [8.2, 0.269, 7.9, 0.36, 6.8], "250 to 300": [8.0, 0.268, 7.3, 0.37, 11.6], "300 to 350": [7.8, 0.282, 7.1, 0.37, 16.8], "350 to 400": [7.2, 0.299, 6.6, 0.34, 15.1], "400 to 450": [8.0, 0.291, 6.6, 0.33, 14.5], "450 to 500": [7.4, 0.278, 5.4, 0.31, 9.3], "500 to 550": [6.1, 0.272, 4.0, 0.3, 6.9], "550 to 600": [4.7, 0.287, 3.0, 0.28, 5.3], "600 to 650": [3.9, 0.268, 2.1, 0.27, 2.5], "650 to 700": [3.5, 0.259, 1.6, 0.24, 2.1], "700 to 750": [2.6, 0.217, 0.9, 0.18, 1.4], "750 to 800": [1.3, 0.094, 0.2, 0.09, 0.9], "800 to 850": [0.6, 0.028, 0.0, 0.05, 0.3], "850 to 900": [0.2, 0.013, 0.0, 0.02, 0.2]}}, "dielectric_response": {"method": "Perturbation theory in r²SCAN+rVV10 by our DFT code, on a shifted 2×2×2 mesh, with the ions' part from the harmonic modes at Γ. One soft mode can dominate that part in a cell, so these are medians over every cell.", "known_error": "These weren't themselves checked against measurements. In 356 oxide cells both constants were a median 2% above those of a method in VASP, whose static constant erred by about 25% against measured oxides. That one was 1.6 to 1.8 times too high for five of nine films with much La or Zr, and only 0.4 to 0.6 of the four highest measured constants, those of Nb₂O₅, SrTa₂O₆, LaLuO₃ and a bismuth borate.", "electronic_dielectric_constant": 4.22, "static_dielectric_constant": 19.5, "mean_born_charges_e": {"Lu": 3.73, "O": -2.47, "Ta": 5.73, "Zr": 4.97}}, "run_times": ["r²SCAN+rVV10 relaxation, perturbation theory with a field and Allen–Feldman sums in our DFT code, 6 runs (100 to 103 atoms): 717 to 913 s each on 16 vCPUs (AMD EPYC)."]}